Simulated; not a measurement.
{"formula": "SrGaGeH", "space_group": "P3m1", "property": "band gap", "method": {"name": "HSE06, without phonons or spin–orbit coupling, but for the values that name the coupling", "program": "dft", "known_error": "In our tests on 150 semiconductors to which it gave 1 to 4 eV, HSE06 missed the measured gap by 0.3 eV on average, and was up to about 1 eV too narrow in ionic ones."}, "notes": ["In our tests on 16 gaps under 4 eV, HSE06 with the coupling was 0.2 eV narrower than measured on average, and it can be 1 eV narrower in an ionic crystal."], "values": {"band_gap_eV": 1.04, "gap_type": "indirect", "valence_top_at": "A", "conduction_bottom_at": "M", "least_direct_gap_eV": 1.32, "least_direct_gap_at": "A", "band_gap_with_spin_orbit_eV": 0.99}, "structure": {"cell": {"a": 4.212, "c": 4.993}, "sites": [["Sr", "1a", 0, 0, 0], ["Ga", "1b", "1/3", "2/3", 0.4447], ["Ge", "1c", "2/3", "1/3", 0.562], ["H", "1b", "1/3", "2/3", 0.0981]], "relaxed_in": "r²SCAN", "starting_structure": "a calculated one from the Materials Project"}, "ground_state": {"method": "r²SCAN", "program": "dft", "energy_above_hull_meV_per_atom": 0, "band_gap_eV": 0.85, "magnetic_order": "none"}, "notes_on_the_results": {"notes": ["The gap with spin–orbit coupling is HSE06's, less the 0.05 eV that the coupling takes from the gap in r²SCAN on this structure."]}, "run_times": {"this_property": ["HSE06 single point with band energies (4 atoms, 243 k-points, bands at 3 k-points): 9 s on 16 vCPUs (AMD EPYC).", "r²SCAN+SOC single point with band energies (4 atoms, 243 k-points, with a search for the band edges over many further k-points): 8 s on 16 vCPUs (AMD EPYC).", "Together these used 4.5 vCPU-minutes.", "Of these, the runs added for a study of the band edges with spin–orbit coupling (methods run: r²SCAN+SOC) used 2.1 vCPU-minutes.", "A calculation may also rest on runs that weren't added for it."]}}